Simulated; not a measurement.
{"formula": "Cr2MnAuN", "space_group": "Pmm2", "property": "Mössbauer parameters", "of": {"nucleus": "197Au"}, "method": {"name": "r²SCAN", "program": "dft", "known_error": "Those of linear gold(I) were 11 to 38% too small, and those of square-planar gold(III) up to 1.9 mm/s off, most of all where the measured one is near zero. These runs use the DFT code's usual PAW data, as the ground state did."}, "notes": ["The hyperfine field rests on the calculated magnetic order, leaves out its orbital and dipolar parts, which can be as large, and isn't given as a value. It has hardly been tested at this nucleus, and may be several times off.", "Spin–orbit coupling is left out, which can move the gradients at and beside Au. In our tests it moved some heavy elements' by next to nothing, and Bi's in Bi₂Se₃ by over half.", "The gradients are those of the magnetic state, whose order, uneven filling of the orbitals or slight distortion can give a site a gradient or an asymmetry that the structure's symmetry forbids.", "Where the asymmetry is near 1, the signs and Vzz's axis say little.", "The line was fitted to shifts from −1.47 to +2.45 mm/s, so one outside that range may be further off.", "The remaining notes are on the crystal's structure and ground state.", "r²SCAN can give a metal moments that are too large, or that the real one lacks, and can choose the wrong order.", "r²SCAN's large moments on Cr made several metals' volumes over 5% too large in our tests.", "r²SCAN puts the magnetic metals Cr, Fe and Co too low in energy beside many of their compounds, so this crystal's energy above the hull may be too high."], "values": {"sites": {"Au": {"isomer_shift_mm_per_s": null, "quadrupole_splitting_mm_per_s": 0.65, "Vzz_1e21_V_per_m2": 5.34, "asymmetry": 0.98, "contact_hyperfine_field_T": null}}}, "structure": {"cell": {"a": 3.999, "b": 4.029, "c": 4.034}, "sites": [["Cr", "1a", 0, 0, 0], ["Cr", "1c", 0.5, 0, 0.4656], ["Mn", "1b", 0, 0.5, 0.5232], ["Au", "1d", 0.5, 0.5, 0.994], ["N", "1a", 0, 0, 0.5036]], "relaxed_in": "r²SCAN", "starting_structure": "a calculated one from the Alexandria database"}, "ground_state": {"method": "r²SCAN", "program": "dft", "energy_above_hull_meV_per_atom": 12, "magnetic_order": "antiferromagnetic"}, "notes_on_the_results": {"notes": ["The parameters are for atoms at rest. Velocities are for the γ ray of 77.3 keV. The splitting has the sign of eQVzz, for the ground level's tabulated quadrupole moment Q of +547 mb (Stone, IAEA, INDC(NDS)-0833, 2021).", "At Au the isomer shift comes out as +4.15 mm/s.", "At Au the asymmetry is so near 1 that the quadrupole splitting and Vzz have no sign.", "At Au the calculation gives a contact hyperfine field of size 56.2 T.", "By Löwdin's projections in the DFT code, Au's d orbitals hold 9.64 electrons, and dxy + dx²−y² − (dxz + dyz)/2 − dz² is +0.01, with z along the axis of Vzz. These counts move charge from anions to cations, so they compare only between sites with like neighbours, and to about 0.03 electron. A positive imbalance makes Vzz more positive, but uneven p orbitals, which aren't counted, often outweigh it.", "The isomer shift is against a source in Pt, from the density at the nucleus by a straight line that is fitted to the measured shifts of 12 sites. It misses those by nearly a fifth of their range, so the shift isn't given as a value.", "The remaining notes are on the crystal's structure and ground state.", "The crystal's relaxation began in space group P4/mmm with 5 atoms in the primitive cell, and didn't keep that symmetry."]}, "run_times": {"this_property": ["r²SCAN single point with electric field gradients (10 atoms, 3,072 k-points, spin-polarised): 2.5 min on 16 vCPUs (Intel Xeon).", "r²SCAN single point with electric field gradients on a coarser k-mesh as a check (10 atoms, 1,452 k-points, spin-polarised): 66 s on 16 vCPUs (Intel Xeon).", "r²SCAN single point (10 atoms, 648 k-points, spin-polarised): 1.8 min on 16 vCPUs (Intel Xeon).", "Together these used 87 vCPU-minutes."]}}